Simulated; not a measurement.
{"formula": "LaPtAuGa2", "space_group": "P4/nmm", "property": "optical response and colour of a metal", "method": {"name": "r²SCAN", "program": "dft", "known_error": "In our tests on 21 metals, its reflectance near 633 nm missed the measured one by 4 percentage points in the median, but by 19 to 28 in copper, TiN and AuAl₂, and in an earlier test by 38 in VN."}, "notes": ["The spectrum is that of independent particles, without local fields or spin–orbit coupling. The free electrons' damping isn't calculated, but taken as 0.1 eV. The transitions between bands are smeared by 0.1 eV, and their lifetimes, which would smooth peaks and dips, are left out.", "A reflectance is a flat surface's at normal incidence, and the colour is that of its mirror reflection in daylight. They and ε are means over polarisations. The film is free-standing and has that mean ε, and the sunlight is AM1.5G. The sphere is far smaller than the wavelength, and a value for a range is a mean over photon energy.", "r²SCAN puts the filled d bands of Au too high, so any transitions from them begin too low, in a true metal by some tenths of an eV. r²SCAN misplaces the f levels of La, so the transitions from or to them are unreliable.", "The lowest plasmon is taken as the first energy at which ε₁ rises through zero with an ε₂ under 2, or under 5 if that zero is sharp. The strongest peak of energy loss can lie far higher. Over 8 eV ε₁ often grazes zero, so the plasmon can be many eV wide, and another zero could have counted. Its energy hasn't been tested against measurement."], "values": {"unscreened_plasma_energy_of_free_electrons_eV": 4.47, "least_unscreened_plasma_energy_over_polarisations_eV": 2.16, "polarisation_of_plasmon_and_onset": "across c", "lowest_plasmon_eV": 13.14, "interband_onset_eV": null, "reflectance_percent": {"450 nm": 44, "550 nm": 57, "633 nm": 60, "650 nm": 60}, "permittivity_at_633_nm": {"ε1": -4.9, "ε2": 17}, "interband_ε2": {"0.5 eV": 99, "0.75 eV": 64, "1 eV": 36, "1.25 eV": 24, "1.5 eV": 17, "2 eV": 17, "3 eV": 8.8, "5 eV": 8.3}, "plasmonic_quality_−ε1/ε2_at_633_nm": 0.29, "colour_CIELAB": {"L*": 80, "a*": -1, "b*": 13, "C*": 13}, "sunlight_absorbed_by_an_opaque_piece_percent": 37, "daylight_through_a_10_nm_film_percent": 32, "width_of_hyperbolic_range_eV": 0.02, "absorption_of_a_small_sphere_in_water_um2_per_um3": {"400 to 700 nm": 23, "700 to 1350 nm": 5.5}, "mean_interband_ε2_from_800_to_2500_nm": 44}, "structure": {"origin_choice": 2, "cell": {"a": 4.402, "c": 10.414}, "sites": [["La", "2c", 0.25, 0.25, 0.2468], ["Pt", "2a", 0.75, 0.25, 0], ["Au", "2c", 0.25, 0.25, 0.6354], ["Ga", "2b", 0.75, 0.25, 0.5], ["Ga", "2c", 0.25, 0.25, 0.8804]], "relaxed_in": "r²SCAN", "starting_structure": "a calculated one from the Open Quantum Materials Database"}, "ground_state": {"method": "r²SCAN", "program": "dft", "energy_above_hull_meV_per_atom": 39, "magnetic_order": "none"}, "notes_on_the_results": {"notes": ["The free electrons' plasma energy is 4.47 eV (5.3 across c and 2.2 along c). The plasmon is given for light polarised across c, where the crystal conducts best. That polarisation's ε₁ first rises through zero at 3.82 eV, but with an ε₂ of 7.5 that is too damped to count as a plasmon. The lowest zero that is sharp, or has little loss, is the plasmon at 13.14 eV.", "For light polarised across c, the ε₂ of the transitions between bands is already over 1 at 0.3 eV, the lowest energy that is looked at, so no onset is given. A clear window, in which it stays under 1 just above the plasmon, is looked for only where the plasmon lies under 5 eV.", "At 633 nm, depending on the polarisation, it reflects 58% across c and 62% along c, a contrast of 4 points.", "The absorption of a small sphere of it in water has no strong, clear peak between 0.5 and 5 eV, but rises to 64 μm² per μm³ by 5 eV. The sphere's plasmon needs ε₁ near −3.5 and a small ε₂.", "From 2.58 eV to 3.82 eV, ε₁ is negative for one polarisation and positive for another, and that is the widest of several such stretches. But to count as hyperbolic it has to be larger in size than ε₂ in both, and no such range is 0.05 eV wide. Within that stretch it comes nearest at 3.28 eV, where ε is −2.5 + 9.1i across c and 3.4 + 8.5i along c.", "The remaining notes are on the crystal's structure and ground state.", "The crystal lies 39 meV per atom above another structure of this formula, one from OQMD in space group P4/nmm too but with its atoms arranged differently."]}, "run_times": {"this_property": ["r²SCAN single point with independent-particle optics (10 atoms, 294 k-points, 147-point k-mesh for the optics, 171 bands, k·p interpolation between the k-points): 2.0 min on 4 vCPUs (Intel Xeon)."]}}